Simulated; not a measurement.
{"formula": "CsBaNpO4", "space_group": "I4mm", "property": "orbital make-up of the electronic states", "method": {"name": "r²SCAN+U (U = 1 eV on Np), with Löwdin's projections of the states", "program": "dft", "known_error": "We haven't tested it with a U on an f shell, and without a U another choice of orbitals often changes a share by 10 to 60% of itself, and typically moves a centre by 0.1 eV, or by 0.3 for an early metal's d and 0.7 for a metal's p."}, "notes": ["The DFT code projects the states on free atoms' orbitals, made orthogonal by Löwdin's method, and our own script averages over energy, so counts and shares are approximate.", "A shell's centre is the mean energy of the middle 80% of its filled states, over all its element's atoms, and its marks are the means around their 10% and 90% points. Its count includes its share of the bonds, so a formally empty shell has one too.", "What a shell has below the lowest energy that is counted, as in the 2s bands of N, O and F, is left out, so its count can be short.", "Energies are from the valence-band top, and states are counted down to −12 eV, or −17 for Cs 5p and Ba 5p. A shell may have gaps between its marks, so its centre is a mean and needn't be a level. Weight in a distant band can pull a mark far out, and the centre too.", "The U lowers the filled states of the shell that it acts on and raises the empty ones, so these figures depend on its size.", "In reality the 5f states of Np are much changed by spin–orbit coupling and by correlation, which are left out, so their figures are only a rough guide.", "The shares of the highest filled and the lowest empty state are means over any states that are degenerate with them. Those within 0.3 eV can differ, since a flatter band nearby can outweigh that state.", "The rest of the states lies in shells that aren't named, such as most elements' outer s, or in no orbital, as between the atoms. Most metals' empty p shells aren't projected on, so their neighbours' counts and shares take in part of that weight.", "The empty d shell of Ba is projected on for the shares, and not for the counts.", "The empty d shell of Cs isn't projected on, so the other atoms' shares take in part of that weight.", "The d shells of Ba and Np are wide enough to take in part of the neighbours' states, so their weight in the filled states can be too high.", "These states are calculated without spin–orbit coupling, which would split Ba 5p and Cs 5p.", "The remaining notes are on the crystal's structure and ground state.", "The ground state's moments on neptunium are the spins alone, without the orbital moments that spin–orbit coupling brings. The real moments on neptunium, and their order, may be quite different, or they may vanish.", "With spin–orbit coupling a gap in r²SCAN+U is usually too narrow, so it needn't be nearer the real one than the gap without.", "r²SCAN+U can choose the wrong magnetic order, or give one to a crystal that really has none."], "caution": "The crystal's structure or ground state is in some doubt; see the notes after the results.", "structure": {"cell": {"a": 4.482, "c": 13.71}, "sites": [["Cs", "2a", 0, 0, 0], ["Ba", "2a", 0, 0, 0.2901], ["Np", "2a", 0, 0, 0.6495], ["O", "2a", 0, 0, 0.5039], ["O", "2a", 0, 0, 0.795], ["O", "4b", 0, 0.5, 0.1659]], "relaxed_in": "r²SCAN+U (U = 1 eV on Np)", "starting_structure": "a calculated one from the Alexandria database"}, "values": {"filled_shells": {"Cs 5p": {"electrons_per_atom": 5.9, "centre_eV": -8.51, "lower_mark_eV": -8.7, "upper_mark_eV": -7.3}, "Ba 5p": {"electrons_per_atom": 5.9, "centre_eV": -13.0, "lower_mark_eV": -13.1, "upper_mark_eV": -12.8}, "Np 6d": {"electrons_per_atom": 1.6, "centre_eV": -4.12, "lower_mark_eV": -6.0, "upper_mark_eV": -3.2}, "Np 5f": {"electrons_per_atom": 3.7, "centre_eV": -1.96, "lower_mark_eV": -3.6, "upper_mark_eV": -0.4}, "O 2p": {"electrons_per_atom": 4.8, "centre_eV": -3.21, "lower_mark_eV": -4.4, "upper_mark_eV": -2.0}}, "shares_within_0.3_eV_of_the_valence_band_top_percent": {"Np 5f": 72, "O 2p": 23, "Ba 5d": 2, "Np 6d": 1, "the rest": 2}, "shares_within_0.3_eV_of_the_conduction_band_bottom_percent": {"Np 5f": 88, "O 2p": 6, "Ba 5d": 2, "Np 6d": 1, "the rest": 2}, "shares_of_the_highest_filled_state_percent": {"Np 5f": 71, "O 2p": 25, "Ba 5d": 3, "the rest": 2}, "shares_of_the_lowest_empty_state_percent": {"Np 5f": 91, "Ba 5d": 5, "O 2p": 1, "Np 6d": 1, "the rest": 2}, "other_spins_edge_below_the_valence_band_top_eV": 1.51, "other_spins_edge_above_the_conduction_band_bottom_eV": 0.46, "top_and_bottom_have_opposite_spins": false}, "ground_state": {"method": "r²SCAN+U", "program": "dft", "energy_above_hull_meV_per_atom": 24, "magnetic_order": "ferromagnetic", "kind_of_order_is_decided_in_this_method": false}, "notes_on_the_results": {"notes": ["The highest energy at which Cs 5p holds most of the states is −8.23 eV, and the next band begins 3.30 eV above that. The highest energy at which Ba 5p holds most of the states is −12.78 eV, and the next band begins 3.90 eV above that.", "The remaining notes are on the crystal's structure and ground state.", "The magnetic order is undecided, since the lowest states are too close to rank with confidence.", "An order of the f orbitals shifts atoms by up to 0.05 Å, which is averaged out in the structure that is given.", "The electrons with a U may settle in several states, and this is the lowest that a search found in this cell."]}, "run_times": {"this_property": ["r²SCAN+U single point with density of states, 2 runs (7 atoms, 144 k-points, 1,352-point k-mesh for the density of states, spin-polarised): 55 s to 1.8 min each on 16 vCPUs (Intel Xeon).", "Of these, the runs added for the analysis of the shells (methods run: r²SCAN+U) used 15 vCPU-minutes.", "Of these, the runs added for the analysis of the band edges (methods run: r²SCAN+U) used 28 vCPU-minutes.", "A calculation may also rest on runs that weren't added for it."]}}